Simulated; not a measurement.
{"formula": "Sr2Au3Zn", "space_group": "Fmmm", "property": "relaxed structure and formation energy", "method": {"name": "r²SCAN", "program": "dft", "known_error": "On alloys and other crystals with few anions or none in our tests, it missed measured formation enthalpies by 0.05 eV per atom and volumes by 1.5% on average. Its competing phases and elements may have used any of our builds. Put on one zero, their energies agreed within 0.13 meV per atom in nine of ten, but about one magnetic run in fifty ended in another state."}, "notes": ["A learned potential took the relaxation's first steps, and DFT finished it. No distortion of lower symmetry was looked for, except any that an order of spins or orbitals brings, so the crystal may be unstable against one.", "The values with spin–orbit coupling rest on a further run, with no atom moved. All the others leave it out.", "The hull is built from a list of measured and predicted phases of these elements, in the same method. Most of those were relaxed by a learned potential and then loosely by DFT, which in a few left the potential's cell as it was.", "In our tests the cohesive energies of 22 transition metals missed by 0.4 eV per atom on average, and a compound carries its elements' errors in proportion.", "The states at the Fermi level are averaged over about 0.1 eV.", "A label such as Sr1 counts that element's sites, in the structure's order.", "The formation energy is relative to fcc Sr (ferromagnetic in r²SCAN, unlike the real metal; the moments lower that metal by about 8 meV per Sr atom), fcc Au and hcp Zn.", "Our list of phases has no other structure of this formula, so none was compared."], "structure": {"cell": {"a": 8.078, "b": 9.311, "c": 16.083}, "sites": [["Sr", "8f", 0.25, 0.25, 0.25], ["Sr", "8g", 0.2442, 0, 0], ["Au", "8i", 0, 0, 0.1736], ["Au", "16m", 0, 0.2383, 0.4132], ["Zn", "8i", 0, 0, 0.3334]], "relaxed_in": "r²SCAN", "before_relaxation": {"source": "a calculated one from the Alexandria database", "space_group": "Fmmm", "cell": {"a": 8.17, "b": 9.406, "c": 16.249}, "sites": [["Sr", "8f", 0.25, 0.25, 0.25], ["Sr", "8g", 0.2444, 0, 0], ["Au", "8i", 0, 0, 0.173], ["Au", "16m", 0, 0.2388, 0.4133], ["Zn", "8i", 0, 0, 0.3333]]}}, "values": {"formation_energy_eV_per_atom": -0.715, "energy_above_hull_meV_per_atom": 1, "cohesive_energy_eV_per_atom": 3.27, "band_gap_eV": 0.0, "states_at_fermi_level_per_eV_per_atom": 0.52, "unenhanced_sommerfeld_coefficient_mJ_per_K2_per_mol_of_atoms": 1.23, "density_g_per_cm3": 9.13, "volume_Å3_per_atom": 25.2, "magnetic_order": "none", "formation_energy_with_spin_orbit_eV_per_atom": -0.715, "band_gap_with_spin_orbit_eV": 0.0, "states_at_fermi_level_with_spin_orbit_per_eV_per_atom": 0.58, "dimensions_of_bonding": 3, "is_polar": false, "nearest_neighbours_Å": {"Au–Zn": 2.56, "Sr–Au": 3.31}, "neighbours": {"Sr1": "8 Au (4 at 3.31 and 4 at 3.32 Å) and 4 Zn at 3.36 Å", "Sr2": "10 Au (4 at 3.34, 2 at 3.42 and 4 at 3.43 Å), 2 Zn at 3.38 Å and 1 Sr at 3.94 Å", "Au1": "1 Zn at 2.57 Å, 2 Au at 2.81 Å and 6 Sr (4 at 3.32 and 2 at 3.42 Å)", "Au2": "1 Zn at 2.56 Å, 2 Au at 2.79 and 2.81 Å and 6 Sr (2 at 3.31, 2 at 3.34 and 2 at 3.43 Å)", "Zn": "3 Au (2 at 2.56 and 1 at 2.57 Å) and 6 Sr (4 at 3.36 and 2 at 3.38 Å)"}, "lowest_mixture_of_other_formulas": [{"formula": "Sr3Au4Zn2", "space_group": "C2/m", "share_of_atoms": 0.75, "formation_energy_eV_per_atom": -0.69, "structure_is_from": "OQMD"}, {"formula": "SrAu2", "space_group": "Imma", "share_of_atoms": 0.25, "formation_energy_eV_per_atom": -0.793, "structure_is_from": "the Materials Project"}], "energy_above_that_mixture_meV_per_atom": 1}, "notes_on_the_results": {"notes": ["The relaxed crystal is itself among the listed phases, one from Alexandria.", "No lower state came from starting with parallel spins."]}, "run_times": {"relaxation_and_ground_state": ["The learned potential PET-MAD, first guess at the structure, which DFT may not use (12 atoms): 11 s on 4 vCPUs (AMD EPYC).", "r²SCAN single point, 4 runs (12 atoms): from 15 s (128 k-points, light settings) to 28 s (128 k-points, spin-polarised, light settings) on 4 vCPUs (AMD EPYC), summing to 89 s.", "r²SCAN single point (12 atoms, 288 k-points): 13 s on 16 vCPUs (AMD EPYC).", "r²SCAN relaxation, 2 runs (12 atoms): 15 s (128 k-points, 6 steps) and 21 s (288 k-points, 5 steps) on 16 vCPUs (AMD EPYC).", "r²SCAN single point with band energies (12 atoms, 189 k-points, bands at 137 k-points): 23 s on 16 vCPUs (AMD EPYC).", "r²SCAN single point with density of states (12 atoms, 75 k-points, 600-point k-mesh for the density of states): 12 s on 16 vCPUs (AMD EPYC).", "r²SCAN+SOC single point with density of states (12 atoms, 75 k-points, 600-point k-mesh for the density of states): 37 s on 16 vCPUs (AMD EPYC).", "Together these used 39 vCPU-minutes."]}}